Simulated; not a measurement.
{"formula": "AgZnInSe3", "space_group": "Cm", "property": "band gap under pressure", "method": {"name": "r²SCAN+rVV10, from cells of slightly less and more volume with the shape and atoms relaxed, at 0 K", "program": "dft", "known_error": "In our tests of r²SCAN on nine mostly stiff crystals without moments, the gap's dE/d ln V was on average 1.0 eV from the measured one and its dE/dP 7 meV per GPa, though a soft crystal's error per GPa can be many times that."}, "notes": ["The remaining notes are on the crystal's structure and ground state.", "r²SCAN+rVV10 puts Cu's and Ag's filled d levels too high, so such a compound's gap is typically 0.6 to 1.1 eV too narrow, and can close."], "values": {"gap_slope_with_pressure_meV_per_GPa": 37.9, "gap_slope_with_log_volume_eV": -2.19, "least_direct_gap_slope_with_log_volume_eV": -2.1, "hydrostatic_bulk_modulus_GPa": 57.9}, "structure": {"cell": {"a": 13.861, "b": 4.132, "c": 5.985, "beta": 115.6}, "sites": [["Ag", "2a", 0, 0, 0], ["Zn", "2a", 0.3405, 0, 0.3465], ["In", "2a", 0.6696, 0, 0.6629], ["Se", "2a", 0.1792, 0, 0.9424], ["Se", "2a", 0.496, 0, 0.2661], ["Se", "2a", 0.8344, 0, 0.5642]], "relaxed_in": "r²SCAN+rVV10", "starting_structure": "a calculated one, made by putting other elements into a structure from the Materials Project or the Crystallography Open Database and relaxing it with the learned potential PET-OMat"}, "ground_state": {"method": "r²SCAN+rVV10", "program": "dft", "energy_above_hull_meV_per_atom": 18, "band_gap_eV": 0.37, "magnetic_order": "none"}, "notes_on_the_results": {"notes": ["With 1% less and more volume (steps of 0.01 in ln V), and the shape and atoms relaxed, the pressure changes by +0.59 and −0.57 GPa, which is a bulk modulus of 57.9 GPa. Each 1% of volume changes a by 0.31%, b by 0.37% and c by 0.31%, and the angles too.", "The r²SCAN+rVV10 gap changes by +22 meV when squeezed and by −22 meV when stretched, so dE/d ln V is −2.19 eV and dE/dP is 37.9 meV per GPa.", "The least direct gap changes by +21 meV when squeezed and by −21 meV when stretched, so its dE/d ln V is −2.10 eV and its dE/dP is 36.3 meV per GPa."]}, "run_times": {"this_property": ["r²SCAN+rVV10 relaxation in a fixed cell, 7 runs (6 atoms, 243 k-points): from 10 s (1 step) to 25 s (5 steps) on 16 vCPUs (AMD EPYC), summing to 2.0 min.", "r²SCAN+rVV10 single point with band energies, 3 runs (6 atoms, bands at 75 k-points): from 21 s (144 k-points) to 23 s (135 k-points) on 4 vCPUs (AMD EPYC), summing to 66 s.", "Together these used 37 vCPU-minutes."]}}